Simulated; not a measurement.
{"formula": "SrCaZnP2", "space_group": "Cmc2_1", "property": "point defect", "of": {"defect": "P vacancy", "site": ["P", "4a", 0, 0.4235, 0.7988]}, "method": {"name": "DD-RSH-CAM supercell at one k-point, with the atoms held where r²SCAN left them after a search in PBEsol, and corrected for its size", "program": "VASP 6.6.1, with our DFT code for the band gap and the permittivities, and pydefect 0.10.1 for the correction", "known_error": "Seven anion vacancies' levels were 0.2 eV from measured ones on average."}, "caution": "Some of these results are doubtful; see the notes after them.", "structure": {"cell": {"a": 4.075, "b": 16.369, "c": 7.348}, "sites": [["Sr", "4a", 0, 0.0315, 0], ["Ca", "4a", 0, 0.2065, 0.33], ["Zn", "4a", 0, 0.3789, 0.1061], ["P", "4a", 0, 0.171, 0.7285], ["P", "4a", 0, 0.4235, 0.7988]], "relaxed_in": "r²SCAN", "starting_structure": "a calculated one, made by putting other elements into a structure from the Materials Project or the Crystallography Open Database and relaxing it with the learned potential PET-OMat"}, "values": {"host_band_gap_eV": 1.22, "stable_charges": [2, 1, 0], "further_charges_may_be_stable": true, "transition_levels": [{"charges": "+2/+1", "above_valence_band_eV": 0.36, "below_conduction_band_eV": 0.85}, {"charges": "+1/0", "above_valence_band_eV": null, "below_conduction_band_eV": null}]}, "ground_state": {"method": "r²SCAN", "program": "our DFT code", "energy_above_hull_meV_per_atom": 62, "magnetic_order": "none"}, "notes_on_the_results": {"notes": ["Charges from +3 to +1 were calculated, in a supercell of 50 atoms whose images lie 11.0 Å apart. There, at one mean-value k-point, away from Γ, VASP relaxed seven defect structures with PBEsol, and then, with r²SCAN, the best at each charge that the defect held. A relaxation stops, often at its first step in the second functional, once it is predicted to gain under 4 meV more in the first or 8 meV in the second, and that gain is counted. One that runs out of steps may have up to 50 meV left. The size correction (after Kumagai and Oba) uses a static permittivity of 15.1 to 17.3 by axis. Of two sites it is on the one that is lowest at a charge of +3, by 0.50 eV in PBEsol. Its other charges were started only there, and on another site its levels may differ.", "VASP then ran DD-RSH-CAM on three of the defect's structures and on the perfect cell, with the atoms held. Those are the states that were stable in r²SCAN or might become so, and the hybrid hasn't tested any other charge. The valence-band top is the perfect cell's highest level, moved by r²SCAN's step from its k-point to the true top, and the gap of 1.2 eV is DD-RSH-CAM's by our DFT code. DD-RSH-CAM's share of exact exchange falls from 100% at short range to 12% at long range, which is the inverse of the crystal's electronic permittivity, and is half way between at 0.4 Å.", "As the Fermi level rises through the gap, the defect's charge goes from +2 to +1, then 0. (+2/+1) lies 0.36 eV above the valence-band top and 0.85 eV below the conduction-band bottom. (+1/0) isn't settled: at a charge of 0, its electron might trap itself in so polar a crystal, and no distortion that would trap it was calculated. It isn't known whether the defect can turn negative.", "Counting from the valence-band top, the study from r²SCAN's energies, in HSE06's gap of 1.0 eV, has (+2/+1) at 0.15 eV; (+1/0) not settled. That puts (+2/+1) 0.85 eV below HSE06's conduction-band bottom.", "At a charge of +2, with one unpaired electron, its nearest Zn (at first 2.37 Å away) moves about 0.55 Å outwards. At a charge of +1, its nearest Zn (at first 2.37 Å away) moves about 0.2 Å inwards.", "The remaining notes are on the crystal's structure and ground state.", "The crystal lies 62 meV per atom above another structure of this formula, one from OQMD in space group Cmc2_1 too but with its atoms arranged differently.", "At its size, the gap in r²SCAN is typically 20 to 40% too narrow, by our tests, and can be under half the real one."]}, "run_times": {"this_property": ["Our DFT code, r²SCAN DFPT permittivity and Born charges with their ground state (10 atoms, 120 k-points, 630-point k-mesh for the density and further k-points of its own for the field's response): 76 s on 16 vCPUs (AMD EPYC).", "Our DFT code, RPA@r²SCAN dielectric matrix at one q-point with its ground state (10 atoms, 4 k-points, 1,022 empty bands, 150 eV screening cutoff): 24 s on 16 vCPUs (AMD EPYC).", "Our DFT code, DD-RSH-CAM single point (10 atoms, 80 k-points): 84 s on 16 vCPUs (AMD EPYC).", "Our DFT code, DD-RSH-CAM's screened stand-in single point with band energies (10 atoms, 80 k-points, bands at 2 k-points): 1.8 min on 16 vCPUs (AMD EPYC).", "Our DFT code, r²SCAN single point (10 atoms, 48 k-points): 10 s on 4 vCPUs (AMD EPYC).", "Our DFT code, HSE06 single point with band energies (10 atoms, 80 k-points, bands at 2 k-points): 1.7 min on 16 vCPUs (AMD EPYC).", "Our DFT code, r²SCAN single point with band energies (10 atoms, 80 k-points, bands at 4 k-points): 14 s on 4 vCPUs (AMD EPYC).", "Our DFT code, r²SCAN DFPT Γ-point phonons, permittivity and Born charges with their ground state (10 atoms, 120 k-points, 630-point k-mesh for the density and further k-points of its own for the field's response): 1.8 min on 16 vCPUs (AMD EPYC).", "pydefect, finite-size charge corrections, 13 runs: 2 to 3 s each on 4 vCPUs, summing to 32 s.", "Its runs, timed or not, include those on the perfect crystal, and the semilocal search for the defect's structures."]}}